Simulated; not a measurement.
{"formula": "CaPtZnGa2", "space_group": "Imm2", "property": "electric field gradients and quadrupole couplings", "method": {"name": "r²SCAN", "program": "dft", "known_error": "These runs use's own PAW data, which differ from the ground state's."}, "notes": ["The gradients are for atoms at rest. Vzz is the tensor's principal value of largest size. A coupling is the size of eQVzz/h, for the isotope's tabulated quadrupole moment Q (Stone, IAEA, INDC(NDS)-0833, 2021). A site's number counts its element's sites in the structure's order.", "Spin–orbit coupling is left out, which can move the gradients at and beside Pt. In our tests it moved some heavy elements' by next to nothing, and Bi's in Bi₂Se₃ by over half.", "We haven't compared a gradient at Pt with measurement, so the known error doesn't cover it."], "caution": "Some of these results are doubtful; see the notes after them.", "structure": {"cell": {"a": 4.206, "b": 4.161, "c": 10.877}, "sites": [["Ca", "2a", 0, 0, 0], ["Pt", "2a", 0, 0, 0.3883], ["Zn", "2b", 0, 0.5, 0.7542], ["Ga", "2a", 0, 0, 0.6134], ["Ga", "2b", 0, 0.5, 0.2562]], "relaxed_in": "r²SCAN", "starting_structure": "a calculated one from the Alexandria database"}, "values": {"sites": {"Ca": {"Vzz_1e21_V_per_m2": 2.52, "asymmetry": 0.04, "isotope": "43Ca", "quadrupole_coupling_size_MHz": 2.49, "highest_NQR_line_MHz": 0.532}, "Pt": {"Vzz_1e21_V_per_m2": -8.61, "asymmetry": 0.48, "Vzz_axis": "along c (towards a neighbouring Ga)"}, "Zn": {"Vzz_1e21_V_per_m2": 2.66, "asymmetry": 0.39, "isotope": "67Zn", "quadrupole_coupling_size_MHz": 7.86, "highest_NQR_line_MHz": 2.29}, "Ga1": {"Vzz_1e21_V_per_m2": -4.19, "asymmetry": 0.27, "isotope": "69Ga", "quadrupole_coupling_size_MHz": 17.3, "highest_NQR_line_MHz": 8.77}, "Ga2": {"Vzz_1e21_V_per_m2": 3.28, "asymmetry": 0.08, "isotope": "69Ga", "quadrupole_coupling_size_MHz": 13.5, "highest_NQR_line_MHz": 6.78}}}, "ground_state": {"method": "r²SCAN", "program": "dft", "energy_above_hull_meV_per_atom": 44, "magnetic_order": "none"}, "notes_on_the_results": {"notes": ["At Pt, a coarser mesh of k-points changes the gradient by 5%.", "By Löwdin's projections in the DFT code, Pt's d orbitals hold 9.15 electrons, and dxy + dx²−y² − (dxz + dyz)/2 − dz² is +0.07, with z along the axis of Vzz. These counts move charge from anions to cations, so they compare only between sites with like neighbours, and to about 0.03 electron. A positive imbalance makes Vzz more positive, but uneven p orbitals, which aren't counted, often outweigh it.", "The gradient at Pt is what is left of large parts that cancel.", "At Ca, Zn, Ga1 and Ga2, a coarser mesh of k-points may change the gradient by up to a quarter, or by 0.04 × 10²¹ V/m² where it is small."]}, "run_times": {"this_property": ["r²SCAN single point with electric field gradients (5 atoms, 4,000 k-points): 61 s on 4 vCPUs (Intel Xeon).", "r²SCAN single point with electric field gradients on a coarser k-mesh as a check (5 atoms, 1,944 k-points): 30 s on 4 vCPUs (Intel Xeon).", "r²SCAN single point (5 atoms, 864 k-points): 31 s on 4 vCPUs (AMD EPYC).", "Together these used 8.1 vCPU-minutes."]}}